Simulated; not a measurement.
{"formula": "Cs2LiNp3O12", "space_group": "R-3m", "property": "electric field gradients and quadrupole couplings", "method": {"name": "r²SCAN", "program": "dft", "known_error": "In our tests on 74 crystals, 83 quadrupole couplings of various elements lay typically 10% from the measured ones, and within 25% four times in five, though small ones can be far off."}, "notes": ["The gradients are for atoms at rest. Vzz is the tensor's principal value of largest size. A coupling is the size of eQVzz/h, for the isotope's tabulated quadrupole moment Q (Stone, IAEA, INDC(NDS)-0833, 2021). A site's number counts its element's sites in the structure's order. The gradients are calculated with harder PAW data than usual, which can change the gradients at elements other than Np by about a tenth.", "Spin–orbit coupling is left out, which can move the gradients at and beside Np. In our tests it moved some heavy elements' by next to nothing, and Bi's in Bi₂Se₃ by over half.", "The remaining notes are on the crystal's structure and ground state.", "Where empty 5f levels set the gap, that in r²SCAN can be far narrower than a hybrid functional's, and we haven't tested it against measurement.", "With spin–orbit coupling a gap in r²SCAN is usually too narrow, so it needn't be nearer the real one than the gap without."], "caution": "Some of these results are doubtful; see the notes after them.", "values": {"sites": {"Cs": {"Vzz_1e21_V_per_m2": 1.29, "asymmetry": 0.0, "isotope": "133Cs", "quadrupole_coupling_size_MHz": 0.107, "highest_NQR_line_MHz": 0.023}, "Li": {"Vzz_1e21_V_per_m2": 0.021, "asymmetry": 0.0, "isotope": "7Li", "quadrupole_coupling_size_MHz": 0.02, "highest_NQR_line_MHz": 0.01}, "Np": {"Vzz_1e21_V_per_m2": 115, "asymmetry": 0.16, "Vzz_axis": "towards a neighbouring O"}, "O1": {"Vzz_1e21_V_per_m2": 3.49, "asymmetry": 0.88, "isotope": "17O", "quadrupole_coupling_size_MHz": 2.16, "highest_NQR_line_MHz": 0.582}, "O2": {"Vzz_1e21_V_per_m2": 3.1, "asymmetry": 0.1, "isotope": "17O", "quadrupole_coupling_size_MHz": 1.92, "highest_NQR_line_MHz": 0.574}}}, "structure": {"cell": {"a": 7.902, "c": 17.429}, "sites": [["Cs", "6c", 0, 0, 0.3764], ["Li", "3a", 0, 0, 0], ["Np", "9d", 0.5, 0, 0.5], ["O", "18h", 0.1291, 0.8709, 0.1922], ["O", "18h", 0.1279, 0.8721, 0.9327]], "relaxed_in": "r²SCAN", "starting_structure": "a calculated one from the Alexandria database"}, "ground_state": {"method": "r²SCAN", "program": "dft", "energy_above_hull_meV_per_atom": 18, "magnetic_order": "none"}, "notes_on_the_results": {"notes": ["Where the asymmetry is near 1, Vzz's sign and axis say little."]}, "run_times": {"this_property": ["r²SCAN single point with electric field gradients (18 atoms, 5×5×5 k-mesh, 800 eV cutoff): 2.6 min on 4 vCPUs (Intel Xeon)."]}}